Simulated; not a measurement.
{"formula": "Sc2PtGa3", "space_group": "P3m1", "property": "electric field gradients and quadrupole couplings", "method": {"name": "r²SCAN", "program": "dft", "known_error": "These runs use's own PAW data, which differ from the ground state's."}, "notes": ["The gradients are for atoms at rest. Vzz is the tensor's principal value of largest size. A coupling is the size of eQVzz/h, for the isotope's tabulated quadrupole moment Q (Stone, IAEA, INDC(NDS)-0833, 2021). A site's number counts its element's sites in the structure's order.", "Spin–orbit coupling is left out, which can move the gradients at and beside Pt. In our tests it moved some heavy elements' by next to nothing, and Bi's in Bi₂Se₃ by over half.", "We haven't compared a gradient at Pt with measurement, so the known error doesn't cover it."], "structure": {"cell": {"a": 4.28, "c": 6.786}, "sites": [["Sc", "1a", 0, 0, 0], ["Sc", "1a", 0, 0, 0.4675], ["Pt", "1b", "1/3", "2/3", 0.185], ["Ga", "1b", "1/3", "2/3", 0.7862], ["Ga", "1c", "2/3", "1/3", 0.2584], ["Ga", "1c", "2/3", "1/3", 0.6779]], "relaxed_in": "r²SCAN", "starting_structure": "a calculated one, made by putting other elements into a structure from the Materials Project or the Crystallography Open Database and relaxing it with the learned potential PET-OMat"}, "values": {"sites": {"Sc1": {"Vzz_1e21_V_per_m2": 0.79, "asymmetry": 0.0, "isotope": "45Sc", "quadrupole_coupling_size_MHz": 4.18, "highest_NQR_line_MHz": 0.896}, "Sc2": {"Vzz_1e21_V_per_m2": -0.5, "asymmetry": 0.0, "isotope": "45Sc", "quadrupole_coupling_size_MHz": 2.68, "highest_NQR_line_MHz": 0.574}, "Pt": {"Vzz_1e21_V_per_m2": 10.9, "asymmetry": 0.0, "Vzz_axis": "along c (towards a neighbouring Ga)"}, "Ga1": {"Vzz_1e21_V_per_m2": 0.71, "asymmetry": 0.0, "isotope": "69Ga", "quadrupole_coupling_size_MHz": 2.95, "highest_NQR_line_MHz": 1.47}, "Ga2": {"Vzz_1e21_V_per_m2": 11.2, "asymmetry": 0.0, "isotope": "69Ga", "quadrupole_coupling_size_MHz": 46.2, "highest_NQR_line_MHz": 23.1}, "Ga3": {"Vzz_1e21_V_per_m2": 3.35, "asymmetry": 0.0, "isotope": "69Ga", "quadrupole_coupling_size_MHz": 13.8, "highest_NQR_line_MHz": 6.92}}}, "ground_state": {"method": "r²SCAN", "program": "dft", "energy_above_hull_meV_per_atom": 61, "magnetic_order": "none"}, "notes_on_the_results": {"notes": ["By Löwdin's projections in the DFT code, Pt's d orbitals hold 8.95 electrons, and dxy + dx²−y² − (dxz + dyz)/2 − dz² is −0.07, with z along the axis of Vzz. These counts move charge from anions to cations, so they compare only between sites with like neighbours, and to about 0.03 electron. A positive imbalance makes Vzz more positive, but uneven p orbitals, which aren't counted, often outweigh it.", "The gradient at Pt is what is left of large parts that cancel.", "At Sc1, Sc2, Ga1, Ga2 and Ga3, a coarser mesh of k-points may change the gradient by up to a quarter, or by 0.04 × 10²¹ V/m² where it is small."]}, "run_times": {"this_property": ["r²SCAN single point with electric field gradients (6 atoms, 4,356 k-points): 67 s on 4 vCPUs (Intel Xeon).", "r²SCAN single point with electric field gradients on a coarser k-mesh as a check (6 atoms, 2,250 k-points): 31 s on 4 vCPUs (Intel Xeon).", "r²SCAN single point (6 atoms, 972 k-points): 31 s on 4 vCPUs (Intel Xeon).", "Together these used 8.6 vCPU-minutes."]}}